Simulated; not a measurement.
{"material": "amorphous SiO₂/largely crystalline HfO₂ with an oxide layer of 50% P and 50% Y", "family": "dipole layers between amorphous silica and largely crystalline hafnia", "design": {"dopant": "P", "codopant": "Y", "share": 50}, "added_cations_1e14_per_cm2": {"P": 3.63, "Y": 3.63}, "method": "Learned potentials made this structure. NEP89 quenched the two films, and PET-MAD relaxed them, and then, with every mass set to 25 u, melted the middle of the stack at 5000 K, held it at 3200 K for 4.5 ps, cooled it to 1400 K in 9 ps and then to 100 K, and relaxed it. r²SCAN at 500 eV (PAW, Γ point, dipole correction) then relaxed it for up to 12 steps, towards 0.12 eV/Å. Atoms tagged 0 stayed where the potentials put them, and those tagged 2 moved as one body. A threshold shift is the vacuum step of a blank, which is the same stack with a layer of HfO₂, less this stack's. In trials with P alone, no chain of bonds joined the silica to the hafnia in 3 of 16 cells. The shift of such a cell is that of two separate faces with the oxide between them, and not of a bonded gate stack.", "check_against_measurements": "This method missed its check: for six elements, differences between mean shifts were 0.32 V off, where 0.25 was allowed and predicting no change gives 0.44. That supports a large change's direction, and not its size. The other quantities are unchecked. No measured shift was compared for P. Measured with Y alone, in other stacks: −0.14 V for 0.1 nm of its oxide, and −0.22 V for 0.7 nm (Zheng et al., IEEE Transactions on Electron Devices, 2022).", "limits": "There is no silicon channel, gate metal or fixed charge, and the layer was put at the interface by hand. The potentials have no explicit long-range electrostatics. PET-MAD's energies favour large dipoles more than r²SCAN's do, so it probably exaggerates differences between layers. The slab's free faces can set its gap.", "note": "This is one small glass. Its step scatters by about 0.8 V from glass to glass, so only the mean of many is a prediction. A state's shares are as the DFT code divides it among the atoms, and another division would give other shares.", "caution": "Some of these results are doubtful; see the notes after them.", "zero_of_the_shifts": "The blank only adds HfO₂ to HfO₂, which should shift nothing, yet its vacuum step lies 0.26 ± 0.05 V from that of the stack with no layer, for an unknown cause. So the zero of these shifts is unsure by about that much, and those from the blank were mostly more negative than the measured ones.", "threshold_shift_of_all_cells_V": {"mean": -0.352, "standard_error": 0.103, "cells": 126, "mean_from_the_stack_with_no_layer": -0.091}, "r2SCAN": {"vacuum_step_hafnia_less_silica_eV": -0.591, "slab_gap_eV": 4.087, "highest_filled_state_shares": {"O": 0.96, "Si": 0.0, "Hf": 0.04, "P": 0.0, "Y": 0.0}, "lowest_empty_state_shares": {"O": 0.55, "Si": 0.01, "Hf": 0.29, "P": 0.01, "Y": 0.13}, "threshold_shift_V": -0.968, "largest_force_left_eV_per_angstrom": 0.088, "dopants": {"P": {"effective_coordination_number": 3.92, "oxygen_bond_angstrom": 1.538, "share_of_its_oxygens_on_Si": 0.0, "share_of_its_oxygens_on_Hf": 0.53}, "Y": {"effective_coordination_number": 4.97, "oxygen_bond_angstrom": 2.223, "share_of_its_oxygens_on_Si": 0.2, "share_of_its_oxygens_on_Hf": 0.55}}, "Si_O_Si_bridges": 46, "oxygens_on_one_Si": 4, "O_O_bonds": 0}, "structure_from_the_learned_potentials": {"cell_angstrom": [10.5, 10.5, 30.0], "elements": "O O Si O O O O Si Si O O Si O O O Si O O Si Si Si O O Si O O O Si O O Si Si O O O O O Si Si O O O Si Si O O Si O O Si O O O O O O O O O Si O Si Si O O O O Si Si O O Si O Hf O Hf O Hf Hf O O Hf Hf O O O O Hf O O O O O O O Hf O Hf O Hf O Hf O O Hf O O Hf O O O Hf O Hf O O O O O Hf O O O Hf O O O O Hf Hf O Hf Hf Hf O O O Hf O O O O O Hf O O O P O O O O O P P O Y P Y Y O O O Y O O O O", "tags": "011101000101001110010010000011001100010010101110111010100001101011110111112211121121222211222112111112122111222222221111121112121221121222211222111111111111111111111111", "positions_angstrom": [[2.293, 9.936, 7.268], [7.989, 0.504, 9.964], [5.162, 7.838, 12.063], [2.973, 4.822, 11.198], [10.026, 10.475, 7.473], [9.371, 6.444, 12.313], [7.614, 9.796, 6.164], [3.198, 8.731, 6.674], [0.568, 2.601, 8.741], [3.883, 1.364, 12.442], [9.346, 1.275, 5.376], [3.536, 10.371, 12.969], [1.461, 1.271, 8.749], [9.196, 4.045, 5.508], [5.967, 2.733, 11.53], [6.166, 6.424, 9.824], [6.676, 7.404, 12.634], [6.15, 9.936, 8.32], [1.002, 10.329, 8.168], [5.923, 4.265, 11.992], [3.392, 6.002, 7.55], [3.493, 7.612, 7.827], [7.437, 4.87, 12.418], [0.441, 7.893, 5.874], [5.853, 1.203, 6.358], [0.282, 7.858, 7.515], [1.754, 5.787, 7.616], [6.083, 5.442, 6.816], [7.697, 6.611, 10.362], [5.331, 0.42, 10.58], [0.398, 6.431, 8.326], [9.341, 2.633, 6.297], [5.6, 5.139, 10.66], [3.74, 2.603, 10.11], [2.081, 8.043, 5.602], [0.166, 2.857, 7.199], [4.703, 9.292, 6.192], [3.044, 4.018, 9.788], [6.062, 10.117, 6.704], [10.09, 9.16, 5.292], [5.082, 4.331, 13.316], [6.029, 2.026, 8.819], [2.812, 5.76, 12.512], [9.2, 10.286, 6.068], [1.142, 9.459, 9.566], [1.508, 3.771, 9.339], [0.89, 9.825, 11.136], [9.614, 5.577, 7.73], [10.45, 0.613, 11.217], [4.698, 1.807, 11.133], [9.722, 2.502, 9.629], [6.267, 6.156, 8.258], [4.046, 6.8, 12.562], [4.55, 5.86, 6.349], [2.173, 9.932, 12.157], [10.116, 6.56, 5.362], [7.469, 5.895, 6.042], [5.995, 3.833, 6.819], [8.076, 2.392, 7.277], [6.458, 0.562, 9.442], [4.706, 9.276, 12.621], [9.087, 5.544, 6.153], [9.14, 1.425, 10.703], [3.85, 4.76, 8.52], [10.471, 8.6, 11.647], [1.46, 6.598, 12.278], [5.317, 7.694, 10.421], [0.161, 7.026, 11.481], [6.465, 2.39, 7.302], [8.538, 2.12, 11.982], [0.296, 6.55, 9.923], [7.806, 6.432, 11.964], [8.957, 2.12, 20.362], [8.045, 0.467, 20.52], [4.597, 0.455, 22.698], [8.089, 1.717, 24.277], [2.909, 4.333, 21.106], [1.147, 5.336, 20.528], [4.328, 0.34, 16.387], [6.335, 2.868, 24.706], [3.545, 0.102, 14.585], [6.482, 8.472, 19.319], [9.836, 4.303, 23.175], [6.361, 9.725, 20.977], [4.597, 5.705, 22.693], [9.842, 0.426, 24.651], [1.086, 0.46, 22.694], [4.591, 6.964, 24.274], [6.35, 4.232, 16.449], [7.52, 4.247, 18.741], [9.845, 8.118, 24.704], [8.093, 8.433, 22.891], [4.594, 8.432, 22.886], [9.541, 9.627, 20.861], [9.718, 7.315, 17.337], [4.59, 1.717, 24.277], [6.238, 4.408, 21.098], [4.524, 5.365, 20.519], [4.585, 4.191, 18.793], [6.148, 2.799, 17.844], [3.174, 9.577, 20.889], [1.087, 1.718, 24.276], [2.612, 5.127, 14.0], [1.086, 3.184, 22.884], [1.089, 6.968, 24.271], [8.022, 7.206, 19.352], [1.224, 4.176, 18.951], [1.008, 4.677, 15.265], [6.346, 0.427, 24.649], [4.589, 3.179, 22.882], [2.839, 5.675, 24.636], [9.842, 9.555, 23.178], [8.085, 5.71, 22.694], [2.838, 4.298, 23.172], [8.087, 3.184, 22.886], [1.081, 5.708, 22.691], [3.312, 1.743, 19.492], [4.215, 2.344, 16.869], [7.953, 9.847, 18.692], [9.729, 8.33, 19.355], [5.063, 7.297, 20.037], [2.84, 8.115, 24.702], [4.786, 9.787, 18.762], [4.548, 0.594, 20.429], [9.837, 4.56, 21.076], [6.34, 5.675, 24.65], [0.213, 7.051, 20.263], [6.34, 8.117, 24.708], [3.268, 8.313, 19.364], [6.345, 9.55, 23.18], [8.097, 0.46, 22.696], [2.832, 3.301, 18.282], [8.114, 3.84, 20.56], [6.338, 4.302, 23.177], [2.584, 4.385, 16.496], [9.837, 2.869, 24.704], [2.84, 0.426, 24.645], [8.091, 6.965, 24.278], [2.838, 2.867, 24.702], [6.241, 7.412, 17.449], [6.286, 1.66, 19.734], [1.092, 8.435, 22.88], [9.836, 5.676, 24.646], [2.843, 9.551, 23.177], [2.369, 0.097, 17.099], [6.271, 1.028, 16.713], [0.443, 2.858, 16.534], [10.18, 7.804, 15.938], [5.419, 9.122, 15.934], [3.744, 7.837, 17.323], [0.313, 3.773, 13.747], [9.097, 8.697, 15.38], [1.325, 8.894, 18.594], [1.151, 9.75, 17.308], [9.428, 2.795, 16.395], [4.969, 6.664, 15.447], [7.784, 5.748, 17.332], [5.027, 7.741, 16.488], [8.822, 3.387, 13.524], [4.445, 4.531, 15.318], [2.771, 6.486, 19.85], [8.99, 1.868, 15.201], [8.556, 2.227, 17.521], [8.214, 0.074, 16.552], [0.132, 6.587, 15.156], [10.317, 10.425, 17.441], [9.098, 4.293, 15.988], [1.026, 8.684, 16.118]]}, "structure_after_r2SCAN": {"cell_angstrom": [10.5, 10.5, 30.0], "elements": "O O Si O O O O Si Si O O Si O O O Si O O Si Si Si O O Si O O O Si O O Si Si O O O O O Si Si O O O Si Si O O Si O O Si O O O O O O O O O Si O Si Si O O O O Si Si O O Si O Hf O Hf O Hf Hf O O Hf Hf O O O O Hf O O O O O O O Hf O Hf O Hf O Hf O O Hf O O Hf O O O Hf O Hf O O O O O Hf O O O Hf O O O O Hf Hf O Hf Hf Hf O O O Hf O O O O O Hf O O O P O O O O O P P O Y P Y Y O O O Y O O O O", "tags": "011101000101001110010010000011001100010010101110111010100001101011110111112211121121222211222112111112122111222222221111121112121221121222211222111111111111111111111111", "positions_angstrom": [[2.293, 9.936, 7.268], [7.98, 0.478, 9.935], [5.112, 7.792, 12.071], [2.933, 4.851, 11.167], [10.026, 10.475, 7.473], [9.329, 6.393, 12.302], [7.614, 9.796, 6.164], [3.198, 8.731, 6.674], [0.568, 2.601, 8.741], [3.832, 1.31, 12.434], [9.346, 1.275, 5.376], [3.476, 10.309, 12.946], [1.461, 1.271, 8.749], [9.196, 4.045, 5.508], [5.953, 2.675, 11.55], [6.137, 6.386, 9.826], [6.629, 7.369, 12.642], [6.15, 9.936, 8.32], [1.002, 10.329, 8.168], [5.868, 4.222, 11.96], [3.392, 6.002, 7.55], [3.493, 7.612, 7.827], [7.359, 4.84, 12.44], [0.441, 7.893, 5.874], [5.853, 1.203, 6.358], [0.282, 7.858, 7.515], [1.754, 5.787, 7.616], [6.083, 5.442, 6.816], [7.658, 6.572, 10.376], [5.307, 0.403, 10.563], [0.398, 6.431, 8.326], [9.341, 2.633, 6.297], [5.582, 5.068, 10.611], [3.729, 2.609, 10.131], [2.081, 8.043, 5.602], [0.166, 2.857, 7.199], [4.703, 9.292, 6.192], [3.036, 4.021, 9.786], [6.062, 10.117, 6.704], [10.09, 9.16, 5.292], [4.938, 4.283, 13.217], [6.029, 2.026, 8.819], [2.762, 5.725, 12.524], [9.2, 10.286, 6.068], [1.118, 9.445, 9.55], [1.504, 3.77, 9.326], [0.841, 9.784, 11.118], [9.614, 5.577, 7.73], [10.417, 0.582, 11.205], [4.667, 1.774, 11.144], [9.72, 2.483, 9.622], [6.267, 6.156, 8.258], [3.989, 6.775, 12.59], [4.55, 5.86, 6.349], [2.128, 9.872, 12.12], [10.116, 6.56, 5.362], [7.469, 5.895, 6.042], [5.995, 3.833, 6.819], [8.076, 2.392, 7.277], [6.445, 0.561, 9.44], [4.67, 9.246, 12.588], [9.087, 5.544, 6.153], [9.123, 1.4, 10.677], [3.85, 4.76, 8.52], [10.404, 8.568, 11.618], [1.418, 6.587, 12.29], [5.265, 7.63, 10.43], [0.12, 6.992, 11.483], [6.465, 2.39, 7.302], [8.478, 2.079, 11.938], [0.282, 6.526, 9.922], [7.761, 6.395, 11.977], [8.777, 1.8, 20.261], [7.889, 0.139, 20.408], [4.417, 0.109, 22.568], [7.909, 1.371, 24.147], [2.743, 3.987, 20.956], [0.971, 5.008, 20.409], [4.208, 0.074, 16.378], [6.155, 2.522, 24.576], [3.435, 0.002, 14.553], [6.322, 8.182, 19.162], [9.655, 3.956, 23.045], [6.183, 9.413, 20.835], [4.417, 5.358, 22.563], [9.662, 0.08, 24.521], [0.906, 0.114, 22.564], [4.411, 6.618, 24.144], [6.261, 3.936, 16.325], [7.371, 3.964, 18.645], [9.665, 7.771, 24.574], [7.913, 8.087, 22.761], [4.414, 8.085, 22.756], [9.377, 9.298, 20.754], [9.541, 7.1, 17.191], [4.41, 1.371, 24.147], [6.052, 4.077, 20.98], [4.357, 5.065, 20.421], [4.446, 3.923, 18.678], [6.006, 2.537, 17.767], [3.025, 9.259, 20.75], [0.907, 1.371, 24.146], [2.506, 5.013, 13.965], [0.906, 2.838, 22.754], [0.908, 6.622, 24.141], [7.853, 6.91, 19.199], [1.066, 3.923, 18.783], [0.908, 4.476, 15.208], [6.166, 0.08, 24.519], [4.409, 2.832, 22.752], [2.659, 5.329, 24.506], [9.662, 9.208, 23.048], [7.905, 5.364, 22.564], [2.658, 3.952, 23.042], [7.907, 2.837, 22.756], [0.901, 5.362, 22.561], [3.173, 1.427, 19.345], [4.104, 2.096, 16.786], [7.817, 9.557, 18.568], [9.569, 8.03, 19.23], [4.923, 6.973, 19.86], [2.659, 7.769, 24.572], [4.622, 9.503, 18.598], [4.389, 0.279, 20.305], [9.672, 4.222, 20.948], [6.16, 5.329, 24.52], [0.02, 6.701, 20.085], [6.159, 7.77, 24.578], [3.107, 7.983, 19.245], [6.165, 9.204, 23.05], [7.917, 0.113, 22.566], [2.694, 3.026, 18.19], [7.939, 3.523, 20.462], [6.158, 3.956, 23.047], [2.481, 4.128, 16.412], [9.657, 2.522, 24.574], [2.659, 0.079, 24.515], [7.911, 6.618, 24.148], [2.658, 2.52, 24.572], [6.111, 7.173, 17.288], [6.12, 1.365, 19.621], [0.912, 8.088, 22.75], [9.656, 5.33, 24.516], [2.662, 9.204, 23.047], [2.237, -0.193, 17.026], [6.158, 0.744, 16.666], [0.379, 2.566, 16.407], [10.027, 7.585, 15.801], [5.156, 8.823, 15.78], [3.592, 7.463, 17.23], [0.222, 3.603, 13.68], [8.975, 8.502, 15.229], [1.167, 8.578, 18.475], [1.01, 9.472, 17.216], [9.365, 2.546, 16.317], [4.841, 6.339, 15.346], [7.644, 5.478, 17.242], [4.857, 7.437, 16.359], [8.715, 3.292, 13.52], [4.327, 4.21, 15.24], [2.601, 6.212, 19.86], [8.866, 1.681, 15.101], [8.505, 1.971, 17.44], [8.113, -0.146, 16.434], [-0.029, 6.361, 15.03], [10.189, 10.167, 17.346], [9.063, 4.072, 15.963], [0.886, 8.436, 16.001]]}, "notes_on_the_results": {"known_limit": "The melt's height was fixed by an assumed volume for each oxide, mostly near its crystal's, so the added thickness largely repeats that input, and says little about which volumes suit a glass. Also, the blank's own HfO₂ opens about two Si–O–Si bridges a cell, and leaves about four more oxygens on one Si, so a gain in bridges against the blank needn't mean that a layer makes any. "}, "run_times": ["melt and quench of 2 cells with the learned potential PET-MAD, 64 runs (168 atoms): 2,067 to 4,628 s each on 4 vCPUs (AMD EPYC, Intel Xeon).", "r²SCAN relaxation, 128 runs (168 atoms): 126 to 1,154 s each on 16 vCPUs (AMD EPYC, Intel Xeon).", "HSE06 single point, 4 runs (168 atoms): 426 to 1,003 s each on 16 vCPUs (AMD EPYC, Intel Xeon)."]}